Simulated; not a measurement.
{"formula": "YCr2S4", "space_group": "Imma", "property": "orbital make-up of the electronic states", "method": {"name": "r²SCAN, with Löwdin's projections of the states", "program": "our DFT code", "known_error": "In our tests on 61 crystals, our DFT code and VASP agreed within 0.05 eV on a centre and 1 point on a share nine times in ten, but another choice of orbitals often changes a share by 10 to 60% of itself, and typically moves a centre by 0.1 eV, or by 0.3 for an early metal's d and 0.7 for a metal's p."}, "notes": ["Our DFT code projects the states on free atoms' orbitals, made orthogonal by Löwdin's method, and our own script averages over energy, so counts and shares are approximate.", "A shell's centre is the mean energy of the middle 80% of its filled states, over all its element's atoms, and its marks are the means around their 10% and 90% points. Its count includes its share of the bonds, so a formally empty shell has one too.", "Energies are from the valence-band top, and states are counted down to −17 eV. A shell may have gaps between its marks, so its centre is a mean and needn't be a level. Weight in a distant band can pull a mark far out, and the centre too.", "The shares of the highest filled and the lowest empty state are means over any states that are degenerate with them. Those within 0.3 eV can differ, since a flatter band nearby can outweigh that state.", "The rest of the states lies in shells that aren't named, such as most elements' outer s, or in no orbital, as between the atoms. Most metals' empty p shells aren't projected on, so their neighbours' counts and shares take in part of that weight.", "The d shell of Y is wide enough to take in part of the neighbours' states, so its weight in the filled states can be too high.", "The remaining notes are on the crystal's structure and ground state.", "r²SCAN can choose the wrong magnetic order, or give one to a crystal that really has none."], "caution": "The crystal's structure or ground state is in some doubt; see the notes after the results.", "structure": {"cell": {"a": 7.277, "b": 7.771, "c": 10.101}, "sites": [["Y", "4a", 0, 0, 0], ["Cr", "4b", 0, 0, 0.5], ["Cr", "4c", 0.25, 0.25, 0.25], ["S", "8h", 0, 0.0375, 0.2633], ["S", "8i", 0.2416, 0.25, 0.4929]], "relaxed_in": "r²SCAN", "starting_structure": "a calculated one from the Materials Project"}, "values": {"filled_shells": {"Y 4d": {"electrons_per_atom": 1.8, "centre_eV": null, "lower_mark_eV": null, "upper_mark_eV": -2.3}, "Cr 3d": {"electrons_per_atom": 4.7, "centre_eV": -2.86, "lower_mark_eV": -5.6, "upper_mark_eV": -1.1}, "S 3p": {"electrons_per_atom": 4.7, "centre_eV": -4.07, "lower_mark_eV": -5.7, "upper_mark_eV": -2.2}}, "shares_within_0.3_eV_of_the_valence_band_top_percent": {"Cr 3d": 62, "S 3p": 28, "Y 4d": 4, "the rest": 7}, "shares_within_0.3_eV_of_the_conduction_band_bottom_percent": {"Cr 3d": 62, "S 3p": 18, "Y 4d": 8, "the rest": 12}, "shares_of_the_highest_filled_state_percent": {"Cr 3d": 60, "S 3p": 35, "Y 4d": 1, "the rest": 5}, "shares_of_the_lowest_empty_state_percent": {"Cr 3d": 66, "S 3p": 11, "Y 4d": 8, "the rest": 15}}, "ground_state": {"method": "r²SCAN", "program": "our DFT code", "energy_above_hull_meV_per_atom": 54, "magnetic_order": "antiferromagnetic"}, "notes_on_the_results": {"notes": ["Part of Y 4d lies far down, among the s bands, which pull its lower mark down to −13.7 eV, and can pull its centre too, which comes out at −5.37 eV, so neither is given as a value.", "The remaining notes are on the crystal's structure and ground state.", "In its magnetic order, a distortion shifts atoms by up to 0.04 Å, which is averaged out in the structure that is given.", "Without a U, the gap in r²SCAN of a compound with moments on an open d shell can be several times too narrow."]}, "run_times": {"this_property": ["Our DFT code, r²SCAN single point with density of states (28 atoms, 48 k-points, 336-point k-mesh for the density of states, spin-polarised): 4.2 min on 16 vCPUs (AMD EPYC)."]}}